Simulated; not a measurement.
{"formula": "K2EuSiSe5", "space_group": "P2_1/c", "property": "the f ion's valence, multiplet and levels, and the gap that they leave", "method": {"name": "the Hubbard-I limit, starting from the crystal as relaxed in r²SCAN+rVV10", "program": "Elk 10.2.4; Quantum ESPRESSO 7.5 for the free ion's tabulated level and orbital", "run_in": "PBEsol", "as_run": ["Hubbard-I limit, from all-electron PBEsol without spin in Elk, with Eu's 4f electrons held in its core. The model omits their mixing with the bands, and their crystal field. The count is changed on every Eu at once, so a dilute one's levels may differ."], "by_quantity": ["band gap: PBEsol with Hubbard-I f levels; probably, if the other bands' is wider than in PBEsol", "effective moment of the f ion: the free ion's multiplets, at 300 K", "valence of the f ion: Hubbard-I limit"], "in_general": "All-electron PBEsol holds the f electrons in the core. Half an electron more or fewer gives the energy to gain or lose one. The free ion's multiplets are added, scaled to the lanthanides' measured spectra and ionisation energies (NIST). Mixing, crystal field and relaxation are left out. The loss energy is within 0.4 eV of EuO's and Ce₂O₃'s measured gaps, the gain energy 1 eV under Eu₂O₃'s (arXiv:1203.6771, cond-mat/0503667). Elk gives the crystal's levels, Quantum ESPRESSO the free ion's level and orbital, and TRIQS its multiplets. Our own scripts integrate the orbital's repulsion, add these up and choose the valence.", "caveats": ["The f level, and any gap that it sets, moves by about 0.3 eV with the size of the sphere in which the f electrons are held."]}, "notes": ["Hubbard-I limit, from all-electron PBEsol without spin in Elk, with Eu's 4f electrons held in its core. The model omits their mixing with the bands, and their crystal field. The count is changed on every Eu at once, so a dilute one's levels may differ.", "The free ion's ground multiplet is ⁸S7/2, with g = 1.99 and a saturated moment of 7.0 μB, and the next lies 3.2 eV higher. Its effective moment at 300 K is 7.9 μB."], "values": {"f_ion's_valence_in_the_Hubbard-I_limit": 2, "energy_to_lift_an_f_electron_into_the_empty_bands_in_the_Hubbard-I_limit_in_eV": 2.1, "energy_to_bring_an_electron_from_the_filled_bands_into_the_f_shell_in_the_Hubbard-I_limit_in_eV": null, "gap_in_the_Hubbard-I_limit_where_it_is_zero_or_a_4f_level_sets_it_in_eV": "2.1 (probably, if the other bands' is wider than in PBEsol)", "PBEsol_gap_of_the_bands_other_than_f_at_the_valence_in_the_Hubbard-I_limit_in_eV": 2.0, "free_f_ion's_effective_moment_at_300_K_in_μB": 7.9}, "structure": {"cell": {"a": 11.621, "b": 9.776, "c": 8.822, "beta": 91.28}, "sites": [["K", "4e", 0.0535, 0.1985, 0.0364], ["K", "4e", 0.196, 0.5555, 0.8681], ["Eu", "4e", 0.4855, 0.2308, 0.1004], ["Si", "4e", 0.2525, 0.02, 0.792], ["Se", "4e", 0.0739, 0.5141, 0.1941], ["Se", "4e", 0.2466, 0.6293, 0.496], ["Se", "4e", 0.2868, 0.2406, 0.8531], ["Se", "4e", 0.3997, 0.5393, 0.1376], ["Se", "4e", 0.4151, 0.5629, 0.6652]], "relaxed_in": "r²SCAN+rVV10", "starting_structure": "a measured one from the Crystallography Open Database"}, "notes_on_the_results": {"notes": ["Eu is divalent here, with seven 4f electrons. For each Eu, it would cost 2.1 eV to lift one into the empty bands. The cost of adding one to a divalent ion is too high to be calculated.", "With divalent Eu, the other bands have a gap of 2.0 eV, which PBEsol usually makes 1 to 2 eV too small. Since the other bands' true gap is wider, the smallest is probably that from 4f to the empty bands, here 2.1 eV."], "on_the_method": {"caveats": ["Since the other bands' true gap is wider, the smallest is probably that from 4f to the empty bands, here 2.1 eV."]}}, "run_times": {"this_calculation": ["Elk, PBEsol all-electron ground state with f electrons in the core, 2 runs (36 atoms): 54 to 84 min each on 16 vCPUs."]}}